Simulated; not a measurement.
{"film": "amorphous In–Ga–Zn oxide (In:Ga:Zn = 2:1:3)", "defect": "one N in place of an O", "series": "N atoms in place of O in amorphous In–Ga–Zn oxide (In:Ga:Zn = 2:1:3), from site to site", "method": "Plane-wave PAW DFT in our DFT code, at the one k-point (¼, ¼, ¼) and at the film's own fixed lattice. r²SCAN found the structures, with the middle of a smooth cutoff at 330 eV in the searches and then at 540 eV. HSE06, DD-PBE0 and HISS are single points at those structures, at 510 eV. DD-PBE0 has 1/ε∞ = 0.26 of exact exchange, by the film's calculated ε∞, and HISS is a double range-separated hybrid. An even number of electrons was relaxed without spin, and then tested for a lower magnetic state in r²SCAN, but not in the hybrids. \"HSE06, relaxed\" is no single point, but has each structure converged again in HSE06. At each charge DFT relaxed starting structures about the site. Where a first round of those gave a form of the wanted sort, with an even number of electrons, a learned potential proposed more. The lowest form of that sort was taken, which needn't be the lowest in the cell. Where hops were searched, it then settled, step by step, into any lower minimum that it reaches with its charge kept, either over less than 0.2 eV or, if that minimum is no hop away, by a way no higher than its lowest hop. The film wasn't annealed about it. At −1 it's the ion N³⁻ at the chosen O's site, or within 2.5 Å of it. At 0 that N has one hole, and at +1 it's bonded to a neighbouring O, wherever the two then lie. A lone N with two holes, or one that is bonded to several O, wasn't searched. A single hole counts as trapped if two atoms have at least 0.45 of its spin in r²SCAN, by Hirshfeld's moments. r²SCAN tends to spread a hole, and to distort the film too little about it. It may find none where a hybrid would, and the hybrids' single points may bind one too weakly. That, or a missed form, would make the correlation energy U too low. A formation energy has the Fermi level at the same method's conduction edge, counts N from ½N₂ and O from ½O₂ at rest, and has Kumagai and Oba's correction for a charge's images. A level (q/q′) is the Fermi level at which those charges' lowest forms tie. Unless they say otherwise, levels are counted from the same method's conduction edge in the perfect cell, with its atoms at rest, so a positive one is in the band. The valence edge is that cell's highest filled level, and a level under it means that the holes would rather be in the band. Two charges' forms may lie at different places, and what is calculated from both then includes the energy of that move. The edges are from a 2×2×2 mesh through Γ. Electrons that spread over more than a quarter of the atoms are the band's, and give no value. Atoms' charges and spins, lengths and harmonic wavenumbers are r²SCAN's, the last with all but the defect's own atoms held. A free energy adds the ideal gases, those atoms' modes and an O₂'s spin states, less the chosen O's three modes for each O of the film that those atoms include or replace, and no other change in the film's vibrations or edges. To see whether the glass itself had relaxed, each of r²SCAN's forms was undone and relaxed, which can miss a gain. A form one hop away wasn't, and may include one. It's the end of a hop that was recorded, and others may end lower. In, Ga and Zn count as bonded to O, F or N within 2.65, 2.35 and 2.5 Å, and to Cl within 0.35 more. Two anions are bonded within 2.1 Å, or 2.3 with Cl. A metal's count of O leaves out an added O₂. Its bond to O is broken or made if it passes that length by 0.15 Å on both sides. Coordinates are in Å from the middle of the defect's anions, or from the O that has most of a lone hole, as are a form's distances to the chosen site and to other forms. The film's change leaves out any atom that is added or taken out, with its bonds.", "film's_making": "The film is modelled by 7 cubic, periodic and stoichiometric cells of 162 atoms, with no surface and no hydrogen of their own. A learned potential cooled each from a melt, at 10 K/ps from 1,900 to 700 K, at no pressure. 3 more of this film's cells were dropped for beginning to crystallise. r²SCAN relaxed the cells to zero pressure, though a cube keeps a shear stress of about 1 GPa, and aged them: it put a vacancy (neutral, and +2) or a proton at each O, or a hydride beside each metal atom, relaxed, undid that and relaxed again, and kept any form that was over 0.04 eV lower with no O–O or metal–metal bond. A wider search can still find lower ones. A sputtered or ALD film isn't made so, and its structure may differ.", "known_errors": "At 30 sites of ten such defects in three compositions, r²SCAN's search was repeated with up to twice the starts and other random shakes. Of their 55 forms, 51 kept their energy within 0.05 eV. The other four differed by 0.3 to 0.5 eV (20 to 35% of r²SCAN's mean gap), two each way, so a search can miss a lower form. In cells four times as large, relaxed again in r²SCAN at the lower cutoff and with no new search, 55 formation energies moved by 0.13 eV, and 39 levels by 0.12 (root mean squares; both about 9% of that gap). Those of charged added O, of two holes and of two trapped electrons moved by up to 0.5. At the same structures, 16 r²SCAN levels differed in VASP by 0.04 eV, and 47 formation energies by 0.08 (root mean squares; 3 and 6% of that gap). From each method's conduction edge, 27 two-electron levels of added O, and of N, F or Cl in an O's place, lay on average 0.60 eV higher in r²SCAN than in the RPA with G₀W₀'s edge, and 0.42 higher in HSE06 (20 and 14% of G₀W₀'s gap). DD-PBE0's and HISS's differed from the RPA's by 2 and 4% of it (root mean squares).", "lab_check": "No energy or level of this defect in an amorphous film was compared with a measurement, so those and their trends with composition are unchecked. In crystals, the enthalpies of making Zn₃N₂, GaN and InN from their metals' oxides and N₂, with O₂ given off, were compared with measured ones, at 298 K and with r²SCAN's harmonic modes. HSE06's were 8% too low (0.39 eV for each N; a root mean square), which misses our bar of 0.2 eV, DD-PBE0's 8%, r²SCAN's 6% and HISS's 3%. HSE06's changes between metals were off by 22% of the measured changes, within our bar of 50%. In crystalline ZnO, the (0/−1) level's depth under the conduction edge was compared with a measured optical threshold. HSE06's was 45% too shallow (0.95 eV), which misses our bar of 0.3 eV, r²SCAN's 72%, DD-PBE0's 30% and HISS's 27%, though a threshold can overstate a level's depth. There HSE06 puts most of the neutral form's hole on N, as is observed. The level's change between oxides is unchecked. HSE06's gap of amorphous InGaZnO₄ is 21% under measured ones, and DD-PBE0's and HISS's are 8 to 9% over.", "cell": {"atoms": "In24 Ga12 Zn36 O90", "side_Å": 12.76, "film's_density_g/cm³": 6.06}, "site": "cell 7, site 80 (GaZn2), an O that was chosen at random, apart from its cell's others", "that_O_in_the_perfect_film": {"its_metals_(and_how_many_O_each_has)": "Ga at 1.78 Å (4 O), Zn at 1.88 Å (4 O), Zn at 1.97 Å (4 O)", "Bader_charge_e": -1.29, "electron's_potential_energy_over_the_mean_at_O_eV": 0.37, "atoms_within_3.5_Å_of_it_xyz": "O 0.00 0.00 0.00; Ga -0.60 -1.38 -0.96; Zn -0.63 1.32 1.18; Zn 1.63 0.87 -0.69; O 2.59 -0.76 0.15; O 0.03 2.73 -0.12; O -0.59 -2.94 0.03; Zn 1.91 -1.53 1.79; O 0.79 -2.03 -2.11; O -2.28 -1.33 -1.72; O 0.96 1.87 2.34; O -1.43 1.64 -2.45; O 1.69 0.86 -2.75; O 0.38 -1.71 2.97"}, "cell's_gap_eV": {"r²SCAN": 1.11, "HSE06": 2.24, "DD-PBE0": 3.03, "HISS": 3.15, "HSE06, relaxed": 2.29}, "calculated_static_permittivity_in_the_correction": 14.4, "charges": [{"charge": "+1", "starting_structures": "33, of which 1 shared their charge with a band, or had no bond to hold it", "it_is": "N bonded to an O", "bonds": ["O–N at 1.533 Å"], "its_anions": [{"atom": "O", "its_metals_(and_how_many_O_each_has)": "Zn at 1.96 Å (4 O), Zn at 2.13 Å (4 O), Zn at 2.25 Å (5 O)", "Bader_charge_e": -0.9}, {"atom": "N", "its_metals_(and_how_many_O_each_has)": "Ga at 1.94 Å (3 O), Zn at 1.97 Å (3 O)", "Bader_charge_e": -0.86}], "from_the_chosen_site_Å": 2.02, "film's_change": {"furthest_move": "O by 1.04 Å", "move_over_0.5_Å": "1 O", "bonds_broken": "2 Zn–O"}, "atoms_within_3.5_Å_xyz": "O 0.47 -0.34 0.50; N -0.47 0.34 -0.50; Zn -0.08 2.24 -0.21; Ga -0.15 -0.36 -2.28; Zn -0.06 -2.37 0.20; Zn 2.40 -0.36 0.15; Zn -0.78 -0.40 2.37; Ga -2.57 -0.59 0.04; O -1.56 -1.86 1.27; O 0.23 -2.12 -1.73; O -2.38 0.64 1.72; O 2.96 0.56 -1.46; O -0.24 1.50 3.03; O 1.59 2.91 0.78", "its_own_atoms'_wavenumbers_cm⁻¹": [735, 650, 519, 373, 330, 308], "highest_filled_Kohn–Sham_level,_where_it's_over_the_valence_edge_and_lies_at_the_defect,_from_the_conduction_edge_eV": {"HSE06, relaxed": -2.1}, "formation_energy_eV": {"r²SCAN": 4.68, "HSE06": 4.9, "DD-PBE0": 5.27, "HISS": 5.61, "HSE06, relaxed": 4.93}, "of_which_the_images'_correction_in_r²SCAN_eV": 0.09, "to_add_for_a_free_energy_eV": {"against": "1 bar of N₂ and 0.2 bar of O₂", "100 °C": -0.06}}, {"charge": "0", "starting_structures": "8, of which 1 shared their charge with a band, or had no bond to hold it", "its_anions": [{"atom": "N", "its_metals_(and_how_many_O_each_has)": "Ga at 1.84 Å (3 O), Zn at 1.89 Å (3 O), Zn at 1.95 Å (3 O)", "Bader_charge_e": -1.13, "spin": 0.77}], "atoms_with_at_least_0.1_of_the_hole's_spin": [{"atom": "N", "its_metals_(and_how_many_O_each_has)": "Ga at 1.84 Å (3 O), Zn at 1.89 Å (3 O), Zn at 1.95 Å (3 O)", "Bader_charge_e": -1.13, "spin": 0.77, "is_the_defect's_own_atom": true}], "from_the_chosen_site_Å": 0.17, "film's_change": {"furthest_move": "O by 0.16 Å"}, "atoms_within_3.5_Å_xyz": "N 0.00 0.00 0.00; Ga -0.58 -1.51 -0.88; Zn -0.60 1.23 1.31; Zn 1.69 0.74 -0.62; O -0.03 2.73 0.06; O 2.58 -0.92 0.28; O -1.40 1.52 -2.31; O -0.53 -3.05 0.14; O 0.82 -2.20 -2.03; O -2.27 -1.50 -1.62; O 0.97 1.79 2.48; Zn 1.98 -1.70 1.94; O 1.75 0.72 -2.68; Ga -1.21 3.01 -1.27", "formation_energy_eV": {"r²SCAN": 4.29, "HSE06": 4.41, "DD-PBE0": 4.41, "HISS": 4.46, "HSE06, relaxed": 4.4}}, {"charge": "−1", "starting_structures": "25", "it_is": "a nitride ion", "its_anions": [{"atom": "N", "its_metals_(and_how_many_O_each_has)": "Ga at 1.86 Å (3 O), Zn at 1.93 Å (3 O), Ga at 1.98 Å (4 O), Zn at 2.15 Å (3 O)", "Bader_charge_e": -1.55}], "from_the_chosen_site_Å": 1.71, "film's_change": {"furthest_move": "O by 1.21 Å", "move_over_0.5_Å": "4 O, 1 Ga and 1 Zn", "bonds_broken": "1 Ga–O and 2 Zn–O", "bonds_made": "3 In–O and 1 Zn–O"}, "atoms_within_3.5_Å_xyz": "N 0.00 0.00 0.00; Ga 0.79 -1.10 -1.27; Zn 0.94 1.46 0.84; Ga -1.35 -0.77 1.22; Zn -1.62 0.33 -1.37; O -0.82 -1.45 -2.20; O -2.77 -0.17 0.13; O -0.59 2.45 1.52; O 1.33 -2.79 -0.62; O -0.47 -2.28 2.22; O 1.72 2.65 -0.66; O -1.35 0.05 2.94; O 0.18 1.81 -2.96", "its_own_atoms'_wavenumbers_cm⁻¹": [725, 575, 356], "highest_filled_Kohn–Sham_level,_where_it's_over_the_valence_edge_and_lies_at_the_defect,_from_the_conduction_edge_eV": {"r²SCAN": -0.65, "HSE06": -1.57, "DD-PBE0": -2.34, "HISS": -2.33, "HSE06, relaxed": -1.65}, "formation_energy_eV": {"r²SCAN": 4.4, "HSE06": 4.23, "DD-PBE0": 3.91, "HISS": 4.14, "HSE06, relaxed": 4.19}, "of_which_the_images'_correction_in_r²SCAN_eV": 0.1, "to_add_for_a_free_energy_eV": {"against": "1 bar of N₂ and 0.2 bar of O₂"}}], "between_the_charges'_forms_in_r²SCAN_Å": {"+1 and 0": 2.2, "+1 and −1": 1.7, "0 and −1": 1.7}, "levels_from_the_conduction_edge_eV": {"(+1/−1)": {"r²SCAN": -0.14, "HSE06": -0.34, "DD-PBE0": -0.68, "HISS": -0.73, "HSE06, relaxed": -0.37}, "(+1/0)": {"r²SCAN": -0.39, "HSE06": -0.49, "DD-PBE0": -0.86, "HISS": -1.15, "HSE06, relaxed": -0.53}, "(0/−1)": {"r²SCAN": 0.11, "HSE06": -0.18, "DD-PBE0": -0.5, "HISS": -0.32, "HSE06, relaxed": -0.21}}, "those_levels_over_the_valence_edge_eV": {"(+1/−1)": {"r²SCAN": 0.97, "HSE06": 1.91, "DD-PBE0": 2.35, "HISS": 2.42, "HSE06, relaxed": 1.92}, "(+1/0)": {"r²SCAN": 0.72, "HSE06": 1.75, "DD-PBE0": 2.17, "HISS": 2.0, "HSE06, relaxed": 1.76}, "(0/−1)": {"r²SCAN": 1.22, "HSE06": 2.06, "DD-PBE0": 2.53, "HISS": 2.83, "HSE06, relaxed": 2.07}}, "correlation_energy_U,_the_second_electron's_level_less_the_first's_eV": {"r²SCAN": 0.51, "HSE06": 0.31, "DD-PBE0": 0.36, "HISS": 0.83, "HSE06, relaxed": 0.31}, "stablest_of_these_charges_at_the_conduction_edge,_before_any_hop": {"r²SCAN": "0", "HSE06": "−1", "DD-PBE0": "−1", "HISS": "−1", "HSE06, relaxed": "−1"}, "those_methods_agree_on_it": false, "formation_energy_of_this_site's_bare_vacancy,_before_any_settling_elsewhere,_by_charge_eV": {"+2": {"r²SCAN": 2.93, "HSE06": 3.39, "DD-PBE0": 4.12, "HISS": 4.79, "HSE06, relaxed": 3.45}, "0": {"r²SCAN": 3.29, "HSE06": 3.21, "DD-PBE0": 3.24, "HISS": 3.75, "HSE06, relaxed": 3.2}}, "energy_of_filling_it_from_½N₂,_with_electrons_at_the_conduction_edge_eV": {"from charge 0 to −1": {"r²SCAN": 1.11, "HSE06": 1.02, "DD-PBE0": 0.66, "HISS": 0.39, "HSE06, relaxed": 0.99}, "from charge +2 to −1": {"r²SCAN": 1.47, "HSE06": 0.83, "DD-PBE0": -0.22, "HISS": -0.64, "HSE06, relaxed": 0.75}}, "note_on_the_runs": "A run of rough relaxations has up to four, with the time of all and the steps of the longest.", "run_times": ["rough r²SCAN relaxations of a search, in our DFT code, 39 runs (162 atoms): 91 to 1,606 s each on 4 vCPUs (AMD EPYC, Intel Xeon).", "relaxations with a learned potential, and not DFT, 2 runs (162 atoms): 5 to 7 s each on one shared H100.", "r²SCAN relaxation and single point, in our DFT code, 3 runs (162 atoms): 362 to 476 s each on 8 vCPUs (AMD EPYC, Intel Xeon).", "single points in HSE06, DD-PBE0, HISS, with the search for lower states, in our DFT code, 4 runs (162 atoms): 45 to 97 s each on one H100.", "HSE06 relaxation and single point, in our DFT code, 3 runs (162 atoms): 22 to 58 s each on one H100.", "r²SCAN force constants by finite differences, in our DFT code, 3 runs (162 atoms): 260 to 474 s each on 8 vCPUs (AMD EPYC, Intel Xeon).", "the molecule N₂ in each method, with its modes, in our DFT code (2 atoms): 130 s on 8 vCPUs (AMD EPYC).", "the molecule O₂ in each method, in our DFT code (2 atoms): 46 s on one H200.", "rough r²SCAN relaxations of a search, in our DFT code (162 atoms): 7 s on one H200.", "r²SCAN relaxation and single point, in our DFT code (162 atoms): 12 s on one H200.", "HSE06 relaxation and single point, in our DFT code (162 atoms): 19 s on one H200.", "single points in r²SCAN, HSE06, DD-PBE0, HISS, with the search for lower states, in our DFT code (162 atoms): 110 s on one H200.", "single points in HSE06, with the search for lower states, in our DFT code (162 atoms): 32 s on one H200."]}